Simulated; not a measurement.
{"property": "adsorption energy", "adsorbate": "Cu(dmap)2", "adsorbate_name": "bis(1-dimethylamino-2-propoxo)copper", "adsorbate_formula": "C10H24CuN2O2", "surface": "bare Cu(111)", "series": ["Adsorption of compounds of Cu on bare Cu(111), changing the ligands", "Adsorption of Cu(dmap)2 on the metals, nitrides and oxides that meet in selective deposition, changing the surface"], "definition": "The energy of the slab with one adsorbate, less those of the relaxed clean slab and the free adsorbate, so that a negative one means binding. It has no zero-point, thermal or spin–orbit term.", "method": "Plane-wave PAW DFT, with a dipole correction and Gaussian smearing of 0.2 eV, extrapolated to none. r²SCAN+rVV10 relaxed the slabs at a cutoff of 570 eV with a shifted 2×2 mesh, and their energies are single points with a shifted 3×3 mesh. rev-vdW-DF2 and vdW-DF2 each relaxed the lowest structure and its references again, with no search of its own (so a looser form may be lower in it) and with the slab scaled to its own lattice, at 510 eV (570 for vdW-DF2). The free adsorbate is in a box, at Γ with 0.01 eV of smearing, relaxed from a conformer that the learned potential OrbMol chose. The DFT code's cutoffs are the middle of a smooth edge, and its single points have its search for lower electronic states. The slab's runs have no spin, and that with the adsorbate was tested for a magnetic state.", "slab": "The slab was cut from the bulk crystal, with 4 atomic layers. The lowest 2 are held at the bulk's places. Its pattern was then repeated in a wider cell. Its cell has 108 Cu, and one adsorbate on one side, which is 0.67 per nm².", "search": "The learned potential PET-MAD with D3 and another learned potential proposed poses from 240 starts and 48 further moves. DFT took a few steps in 10 trials, and went on to relax 4. The search was for the whole molecule, and didn't look for its reactions, whose products may lie much lower. Starts were put in contact, so a barrier may lie between the gas and a structure here.", "known_errors": "Against 16 measured energies of NH₃ and small organic molecules on Cu, Ag, Au and Pt, r²SCAN+rVV10 failed our check. It missed them by 0.22 eV on average (31% of their mean), always binding too strongly, and changes between like cases by 0.22 eV (42%). The other methods' errors in the energies were 11% in rev-vdW-DF2, 34% in vdW-DF2 and 55% in RPBE (4 cases). None of those adsorbates had Cu. Against the RPA on its own structures, on Cu, Ru, Mo and TiN, r²SCAN+rVV10 bound molecules more strongly by 0.42 eV on average (44%, in 38 cases), and atoms and radicals by 0.45 eV (12%, in 17). rev-vdW-DF2 did so by 21% and 13%. In 70 random cases, two searches that were at least as thorough as this one differed by over 0.05 eV in five (by up to 1.2 eV, or about 50%), and in a sixth only one of them found a minimum with the molecule whole. So a lower structure is missed in a few per cent or more. In 25 cases, 1.3 to 2 times the area moved the energy by 0.02 eV on average (1%), and 0.19 at most. On ten metallic faces two more held layers moved CO's and O's energies by 0.06 eV on average (2%), and by 0.13 at most.", "doubts": ["Some of these results are doubtful; see the notes after them."], "adsorption_energy_eV": {"r²SCAN+rVV10": -2.81, "rev-vdW-DF2": -2.38, "vdW-DF2": -1.83}, "agreement": "The 3 functionals agree on the sign. They span 0.98 eV, or 35% of r²SCAN+rVV10's value.", "in_r²SCAN+rVV10": {"geometry": {"about": "A bond here is a distance within 0.4 Å of the sum of two covalent radii, or 0.3 Å with H.", "binding": "Its Cu is bonded to 2 Cu of the surface; 2 of its O are each bonded to 1 Cu of the surface; 1 of its N is bonded to 1 Cu of the surface. Within the adsorbate 1 Cu–N bond opened.", "bonds_to_the_surface": {"adsorbate Cu (which had bonds to 2 N and 2 O) to surface Cu": {"ang": [2.47, 2.5], "bond_index_ICOBI": [0.12, 0.14]}, "adsorbate O (which had bonds to 1 C and 1 Cu) to surface Cu": {"ang": [1.98, 2.02], "bond_index_ICOBI": [0.18, 0.18]}, "adsorbate N (which had bonds to 3 C and 1 Cu) to surface Cu": {"ang": [2.27], "bond_index_ICOBI": [0.15]}}, "height_of_its_lowest_O_over_the_outermost_Cu_ang": 2.01, "its_most_changed_bonds_free_and_adsorbed_ang": {"Cu–N": [[2.045, 3.814], [2.045, 2.29]], "C–O": [[1.39, 1.421], [1.39, 1.412]], "Cu–O": [[1.866, 1.879], [1.866, 1.879]]}, "largest_move_in_the_slab_but_for_H_ang": {"Cu": 0.24}, "shortest_distance_to_its_periodic_images_ang": 4.44}, "parts_of_the_energy_eV": {"straining_the_slab": 0.27, "straining_the_adsorbate": 1.7, "between_its_periodic_images_without_the_slab": -0.01, "joining_the_two_in_those_shapes": -4.77}, "rVV10's_term_within_the_whole_eV": -1.16, "bader_charges_e": {"net_on_the_adsorbate's_atoms": -0.45, "at_its_closest_bonds_before_and_after": {"adsorbate Cu (which had bonds to 2 N and 2 O)": [1.05, 0.7], "adsorbate O (which had bonds to 1 C and 1 Cu)": [-1.16, -1.15], "adsorbate N (which had bonds to 3 C and 1 Cu)": [-1.04, -1.02], "surface Cu": [-0.03, -0.04]}}, "dipole_of_the_free_adsorbate_debye": 0.17, "work_function_clean_and_covered_eV": [4.94, 3.33], "d_band_centre_of_the_clean_site_from_the_fermi_level_eV": {"Cu": -2.6}, "moments_muB": {"free_adsorbate": 1.0, "clean_slab": 0.0, "slab_with_the_adsorbate": 0.0, "of_which_on_the_adsorbate_by_hirshfeld": 0.0}, "other_relaxed_structures": [{"binding": "Its Cu is bonded to 3 Cu of the surface; 1 of its O is bonded to 1 Cu of the surface; 1 of its O is bonded to 2 Cu of the surface; 1 of its N is bonded to 1 Cu of the surface. Within the adsorbate 1 Cu–N bond opened.", "closest_bonds": ["adsorbate Cu (which had bonds to 2 N and 2 O) to surface Cu, 2.43 Å", "adsorbate Cu (which had bonds to 2 N and 2 O) to surface Cu, 2.49 Å"], "energy_from_the_same_zero_eV": -2.77}, {"binding": "Its Cu is bonded to 2 Cu of the surface; 2 of its O are each bonded to 1 Cu of the surface.", "closest_bonds": ["adsorbate Cu (which had bonds to 2 N and 2 O) to surface Cu, 2.55 Å", "adsorbate Cu (which had bonds to 2 N and 2 O) to surface Cu, 2.55 Å"], "energy_from_the_same_zero_eV": -2.66}], "structure": {"about": "In Å, from the slab's nearest atom, with z along the outward normal.", "cell_ang": [[13.081, 0.0, 0.0], [-6.541, 11.329, 0.0], [0.0, 0.0, 30.0]], "adsorbate": ["Cu -1.12 -2.09 1.95", "O -0.15 -0.48 1.91", "C -0.12 0.33 3.06", "C 1.32 0.67 3.42", "C -0.91 1.63 2.91", "N -2.29 1.52 2.38", "C -3.04 0.44 3.04", "C -2.96 2.78 2.70", "H -0.57 -0.23 3.89", "H 1.89 -0.25 3.57", "H 1.78 1.22 2.60", "H 1.37 1.28 4.33", "H -0.37 2.32 2.25", "H -0.95 2.10 3.91", "H -3.04 0.57 4.14", "H -2.63 -0.54 2.79", "H -4.07 0.47 2.69", "H -3.98 2.78 2.28", "H -3.02 2.93 3.79", "H -2.41 3.62 2.26", "O -2.45 -3.42 2.01", "C -2.35 -4.25 3.15", "C -3.15 -5.53 3.00", "C -0.89 -4.55 3.45", "N -0.12 -3.31 3.61", "C 1.31 -3.55 3.40", "C -0.32 -2.74 4.94", "H -2.78 -3.69 4.00", "H -4.17 -5.30 2.68", "H -3.19 -6.08 3.94", "H -2.69 -6.19 2.25", "H -0.78 -5.20 4.33", "H -0.48 -5.09 2.58", "H 1.85 -2.60 3.43", "H 1.72 -4.23 4.16", "H 1.46 -4.00 2.41", "H 0.29 -1.85 5.05", "H -1.37 -2.46 5.08", "H -0.04 -3.46 5.73"], "nearest_atoms_of_the_slab": ["Cu 0.00 0.00 0.00", "Cu -2.21 -3.83 0.05", "Cu -2.25 1.28 0.12", "Cu -0.01 2.54 -0.13", "Cu -2.20 -6.35 -0.13", "Cu -2.20 3.79 -0.16", "Cu 0.01 -2.59 -0.19", "Cu -4.43 2.50 -0.15", "Cu -2.23 -1.27 -0.14", "Cu 2.17 -3.81 -0.13", "Cu -0.01 -5.09 -0.13", "Cu 2.17 1.25 -0.12", "Cu -4.42 -5.07 -0.13", "Cu -4.42 -0.02 -0.13", "Cu -4.43 -2.53 -0.12", "Cu 2.19 -1.30 -0.13", "Cu -4.39 -7.58 -0.12", "Cu -4.39 5.01 -0.13", "Cu -2.21 6.28 -0.11", "Cu -2.21 -8.84 -0.11", "Cu -0.03 5.02 -0.11", "Cu -6.58 3.75 -0.11", "Cu -6.58 1.23 -0.11"]}}, "as_the_other_functionals_relaxed_it": {"rev-vdW-DF2": {"lattice_longer_by_percent": 1.3, "bond_from_its_Cu_to_Cu_ang": 2.5}, "vdW-DF2": {"lattice_longer_by_percent": 5.4, "binding": "Its Cu is bonded to 2 Cu of the surface; 2 of its O are each bonded to 1 Cu of the surface. Within the adsorbate 1 Cu–N bond opened.", "bond_from_its_Cu_to_Cu_ang": 2.63}}, "orbital_levels_from_the_vacuum_eV": {"about": "An empty level within 1.2 eV of the vacuum is left out.", "r²SCAN+rVV10": {"free_adsorbate": {"highest_filled": -3.94, "lowest_empty": -2.16}}}, "notes_on_the_results": {"doubts": ["It counts as whole, but has 1 Cu–N bond stretched by over 18%, and so has gone part of the way to a reaction."]}, "runs_below": "They are those on the slab with its adsorbate, and any that ran out of memory. The references' had like inputs, and are left out with their warnings. The first steps were stopped after six on purpose, which the DFT code can call a failure.", "run_times": ["relaxations with a learned potential, and not DFT (147 atoms): 57 s on one shared H100.", "search for poses with the learned potential PET-MAD-S 1.6.0 and D3 (147 atoms): 2,626 s on 16 vCPUs (AMD EPYC).", "r²SCAN+rVV10 first steps from several poses in the DFT code, 3 runs (147 atoms): 2,288 to 3,700 s each on 16 vCPUs (AMD EPYC).", "r²SCAN+rVV10 relaxation, 4 runs (147 atoms): 289 to 900 s each on 16 vCPUs (AMD EPYC, Intel Xeon).", "r²SCAN+rVV10 single point (147 atoms): 1,986 s on 32 vCPUs (AMD EPYC).", "r²SCAN+rVV10 single point, 2 runs (147 atoms): 681 to 801 s each on 16 vCPUs (AMD EPYC, Intel Xeon).", "rev-vdW-DF2 relaxation (147 atoms): 1,021 s on 8 vCPUs (AMD EPYC).", "rev-vdW-DF2 single point (147 atoms): 75 s on 32 vCPUs (AMD EPYC).", "run in the DFT code that needed more memory: 235 s on 8 vCPUs (AMD EPYC).", "vdW-DF2 relaxation (147 atoms): 576 s on 16 vCPUs (AMD EPYC).", "vdW-DF2 single point (147 atoms): 114 s on 32 vCPUs (AMD EPYC)."]}